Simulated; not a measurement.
{"formula": "HgBeS2", "space_group": "Pmn2_1", "property": "electric field gradients and quadrupole couplings", "method": {"name": "r²SCAN", "program": "dft", "known_error": "These runs use's own PAW data, which differ from the ground state's."}, "notes": ["The gradients are for atoms at rest. Vzz is the tensor's principal value of largest size. A coupling is the size of eQVzz/h, for the isotope's tabulated quadrupole moment Q (Stone, IAEA, INDC(NDS)-0833, 2021). A site's number counts its element's sites in the structure's order.", "Spin–orbit coupling is left out, which can move the gradients at and beside Hg. In our tests it moved some heavy elements' by next to nothing, and Bi's in Bi₂Se₃ by over half.", "We haven't compared a gradient at Hg with measurement, so the known error doesn't cover it.", "The remaining notes are on the crystal's structure and ground state.", "The gap in r²SCAN is typically 20 to 30% too narrow, by our tests."], "caution": "Some of these results are doubtful; see the notes after them.", "values": {"sites": {"Hg": {"Vzz_1e21_V_per_m2": -11.2, "asymmetry": 0.72, "Vzz_axis": "towards a neighbouring S", "isotope": "201Hg", "quadrupole_coupling_size_MHz": 105, "highest_NQR_line_MHz": 56.8}, "Be": {"Vzz_1e21_V_per_m2": -0.122, "asymmetry": 0.29, "isotope": "9Be", "quadrupole_coupling_size_MHz": 0.157, "highest_NQR_line_MHz": 0.079}, "S1": {"Vzz_1e21_V_per_m2": 4.75, "asymmetry": 0.36, "isotope": "33S", "quadrupole_coupling_size_MHz": 7.97, "highest_NQR_line_MHz": 4.07}, "S2": {"Vzz_1e21_V_per_m2": 4.27, "asymmetry": 0.98, "isotope": "33S", "quadrupole_coupling_size_MHz": 7.16, "highest_NQR_line_MHz": 4.11}}}, "structure": {"cell": {"a": 3.707, "b": 7.731, "c": 5.376}, "sites": [["Hg", "2a", 0, 0.1528, 0], ["Be", "2a", 0, 0.6089, 0.0094], ["S", "2a", 0, 0.4153, 0.7267], ["S", "2a", 0, 0.8467, 0.8293]], "relaxed_in": "r²SCAN", "starting_structure": "a calculated one from the Alexandria database"}, "ground_state": {"method": "r²SCAN", "program": "dft", "energy_above_hull_meV_per_atom": 84, "magnetic_order": "none"}, "notes_on_the_results": {"notes": ["Where the asymmetry is near 1, Vzz's sign and axis say little."]}, "run_times": {"this_property": ["r²SCAN single point with electric field gradients (8 atoms, 240 k-points): 36 s on 4 vCPUs (Intel Xeon)."]}}